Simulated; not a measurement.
{"formula": "CeB6", "space_group": "Pm-3m", "property": "a calculation that gave no result", "of": "the elastic constants, and the bulk, shear and Young's moduli, in a hybrid", "method": {"name": "small strains in a hybrid, starting from the crystal as relaxed in PBE0", "program": "dft", "in_general": "The crystal is strained slightly along each independent direction, in the hybrid that relaxed it and its own magnetic order. Each cell's atoms are relaxed on a coarse k-mesh, and r²SCAN's change of stress on a fine one corrects for that, except in a magnetic or correlated insulator, or where a strain nearly closes r²SCAN's gap. The moduli are Hill's means at 0 K. The DFT code relaxes the crystal and each strained cell's atoms, and gives the stresses. Our own scripts combine them and fit the constants."}, "notes": ["Its times may leave out other runs that it had begun."], "structure": {"cell": {"a": 4.125}, "sites": [["Ce", "1a", 0, 0, 0], ["B", "6f", 0.2002, 0.5, 0.5]], "relaxed_in": "PBE0", "starting_structure": "a measured one from the Crystallography Open Database"}, "notes_on_the_results": {"notes": ["The electrons did not reach self-consistency."]}, "run_times": {"this_calculation": ["r²SCAN relaxation in a fixed cell for the elastic constants, 7 runs (7 atoms, 4,352 k-points, spin-polarised): from 65 s (3 steps) to 9.6 min (5 steps) on 16 vCPUs, summing to 31 min.", "PBE0 relaxation in a fixed cell for the elastic constants, 4 runs (7 atoms, 216 k-points, spin-polarised, 4 steps): 2.6 to 3.3 min each on 16 vCPUs, summing to 12 min.", "PBE0 relaxation in a fixed cell for the elastic constants, with its SCF unconverged, 2 runs (7 atoms, 216 k-points, spin-polarised): 23 to 52 s each on 16 vCPUs (AMD EPYC).", "Together these used 12 vCPU-hours."]}}